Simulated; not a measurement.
{"formula": "In8SnBi2", "space_group": "Immm", "property": "electric field gradients and quadrupole couplings", "method": {"name": "r²SCAN", "program": "dft", "known_error": "In our tests on 74 crystals, 83 quadrupole couplings of various elements lay typically 10% from the measured ones, and within 25% four times in five, though small ones can be far off."}, "notes": ["The gradients are for atoms at rest. Vzz is the tensor's principal value of largest size. A coupling is the size of eQVzz/h, for the isotope's tabulated quadrupole moment Q (Stone, IAEA, INDC(NDS)-0833, 2021, and for Bi arXiv:2503.19488). A site's number counts its element's sites in the structure's order. The gradients are calculated with harder PAW data than usual, which can change the gradients at elements other than Bi by about a tenth.", "Spin–orbit coupling is left out, which can move the gradients at and beside In, Sn and Bi. In our tests it moved some heavy elements' by next to nothing, and Bi's in Bi₂Se₃ by over half.", "The remaining notes are on the crystal's structure and ground state.", "r²SCAN puts grey tin, the reference for Sn, about 0.1 eV per atom too far below white tin, the metal (against the real difference in Mehl et al., arXiv:2010.07168). So a metal's formation energy can be about 0.1 eV too high for each Sn atom, as our fit to measured intermetallics also finds, with a wide scatter. That changes its energy above the hull only where elemental Sn is a competing phase."], "caution": "Some of these results are doubtful; see the notes after them.", "structure": {"cell": {"a": 4.437, "b": 8.351, "c": 17.045}, "sites": [["In", "4g", 0, 0.3153, 0], ["In", "4i", 0, 0, 0.1276], ["In", "8l", 0, 0.1996, 0.3631], ["Sn", "2b", 0, 0.5, 0.5], ["Bi", "4j", 0.5, 0, 0.2593]], "relaxed_in": "r²SCAN", "starting_structure": "a calculated one from the Alexandria database"}, "values": {"sites": {"In1": {"Vzz_1e21_V_per_m2": 1.79, "asymmetry": 0.45, "isotope": "115In", "quadrupole_coupling_size_MHz": 33.4, "highest_NQR_line_MHz": 5.48}, "In2": {"Vzz_1e21_V_per_m2": 7.36, "asymmetry": 0.29, "isotope": "115In", "quadrupole_coupling_size_MHz": 137, "highest_NQR_line_MHz": 22.8}, "In3": {"Vzz_1e21_V_per_m2": 1.21, "asymmetry": 0.53, "isotope": "115In", "quadrupole_coupling_size_MHz": 22.7, "highest_NQR_line_MHz": 3.69}, "Sn": {"Vzz_1e21_V_per_m2": 9.76, "asymmetry": 0.09}, "Bi": {"Vzz_1e21_V_per_m2": 15.3, "asymmetry": 0.96, "Vzz_axis": "along c", "isotope": "209Bi", "quadrupole_coupling_size_MHz": 156, "highest_NQR_line_MHz": 23.9}}}, "ground_state": {"method": "r²SCAN", "program": "dft", "energy_above_hull_meV_per_atom": 71, "magnetic_order": "none"}, "notes_on_the_results": {"notes": ["At Bi, a coarser mesh of k-points changes the gradient by 14%.", "By Löwdin's projections, Bi's p orbital along the axis of Vzz holds 0.99 electrons, and the two across it 1.08 each on average. These counts move charge from anions to cations, so they compare only between sites with like neighbours, and to about 0.03 electron. In our tests an imbalance of under 0.2 electron followed the gradient poorly.", "At In1, In2, In3 and Sn, a coarser mesh of k-points may change the gradient by up to a quarter, or by 0.04 × 10²¹ V/m² where it is small.", "Where the asymmetry is near 1, Vzz's sign and axis say little.", "The remaining notes are on the crystal's structure and ground state.", "The crystal's relaxation moved far from the starting structure."]}, "run_times": {"this_property": ["r²SCAN single point with electric field gradients (11 atoms, 648 k-points, 800 eV cutoff): 89 s on 16 vCPUs (Intel Xeon).", "r²SCAN single point with electric field gradients (11 atoms, 288 k-points, 800 eV cutoff): 2.3 min on 4 vCPUs (Intel Xeon).", "r²SCAN single point (11 atoms, 288 k-points): 80 s on 4 vCPUs (Intel Xeon).", "Together these used 38 vCPU-minutes."]}}